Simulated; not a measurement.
{"material": "amorphous La₂Si₂O₇ on SiGe", "family": "amorphous insulators on silicon, germanium and other cubic channels", "design": {"channel": "SiGe", "host": "Si", "guest": "La", "share": 0.5, "nitrogen": 0}, "what": "one periodic stack of amorphous La₂Si₂O₇ and SiGe(001), with two interfaces", "formula": "La22Ge44O93Si66", "method": "A stack is periodic, with two abrupt interfaces on SiGe(001), and has no native oxide, interlayer, hydrogen or fixed charge. The insulator has just enough extra anions to take the electrons of the faces' cut bonds. The channel is an unstrained, ordered cell of eight atoms, and not a random alloy. The insulator was melted and quenched between the faces by the learned potential PET-MAD, with every mass set to 25 u, under restraints that keep the channel whole, its back bonds free of anions, the anions apart and the film unpolarised. Then r²SCAN relaxed it for up to about eight steps at one k-point, with the channel's inner planes held, and lined up the two sides by the potentials at their atoms. The insulator's edges are medians over 6 cells of the glass alone, which PET-MAD quenched and r²SCAN relaxed. They are from PBE0 with 1/ε∞ of exact exchange, in one snapshot of PET-MAD's zero-point and 300 K vibrations. The channel's edges are HSE06's at r²SCAN's lattice, with the valence edge raised as spin–orbit coupling raises r²SCAN's. The code is our DFT code, but for the channel's lattice and spin–orbit shift and the glass's ε∞, which are VASP's.", "check_against_measurements": {"summary": "This method failed its check, against internal photoemission from one group on 12 channels and photoemission from seven groups on silicon. Between channels, a change in the insulator's conduction edge over the channel's valence edge was 0.68 eV off (root mean square), where 0.5 was allowed and predicting no change gives 0.70. A change of insulator was 0.69 eV off for electrons, against 0.64, and 0.87 for holes, against 0.92. Without silica, both were about twice as far off as predicting no change. Against internal photoemission, the conduction edges of insulators other than silica lay 0.5 eV too low on silicon, on average, and 0.5 eV too high on germanium. Barriers for holes were 0.7 eV too high on average, and Al₂O₃'s and HfO₂'s on silicon 0.9 to 2.3 eV too high. Nine of the alloy channels weren't compared, SiGe among them. The channel's gap, which the barrier for electrons subtracts, is unchecked, as are the density, the permittivity and the bonds.", "properties": {}}, "caveats": ["The potential feels no long-range field, and it sets where the ions near the interface end up, and so the interface's dipole. Melting eight pairs again in r²SCAN moved their mean barriers by up to 0.7 eV, and the standard errors leave that out.", "A stack has a gap if r²SCAN gives it over 0.3 eV at its one k-point. The others are averaged in, and the mean is unsound if they are the majority.", "By our own rule, a cell is partly crystallised if its cations' strongest Bragg peak is over half a perfect crystal's. Glassy ones have 0.15 to 0.4 of it, and some lie between.", "The hybrid's gaps of these glasses can miss those of real films by about 2 eV either way. Silica's is 9.9 eV against a measured 8.9 (Afanas'ev and Stesmans, 2000)."], "this_stack": {"electron_barrier_ev": 2.875, "hole_barrier_ev": 2.994, "r2scan_gap_at_one_k_point_ev": 0.142}, "mean_of_all_stacks": {"electron_barrier_ev": 2.935, "hole_barrier_ev": 2.938, "percent_with_a_gap": 80.0}, "partly_crystallised": false, "strongest_bragg_peak_of_the_cations": 0.155, "mean_atom_of_the_channel_faces": {"bonds_to_insulator_anions": 2.0, "bonds_to_insulator_cations": 0.0, "bonds_along_the_face": 0.0, "share_with_under_four_bonds": 0.062}, "largest_force_left_ev_angstrom": 0.106, "quench_ps": 13.8, "structure_from_learned_potential": {"lattice_angstrom": [[11.106, 0.0, 0.0], [0.0, 11.106, 0.0], [0.0, 0.0, 31.696]], "sites_fractional": [["Si", 0.0404, 0.0227, 0.4336], ["Ge", 0.2496, 0.2477, 0.4408], ["Si", 0.0414, 0.523, 0.443], ["Ge", 0.2571, 0.7298, 0.4338], ["Si", 0.5092, 0.0187, 0.4321], ["Ge", 0.7331, 0.212, 0.4286], ["Si", 0.542, 0.4869, 0.4418], ["Ge", 0.7258, 0.7256, 0.44], ["Si", 0.1231, 0.3757, 0.3955], ["Ge", 0.3784, 0.1343, 0.3906], ["Si", 0.1346, 0.873, 0.3931], ["Ge", 0.3943, 0.6005, 0.3962], ["Si", 0.6317, 0.3688, 0.3902], ["Ge", 0.8879, 0.1094, 0.39], ["Si", 0.6144, 0.8665, 0.3945], ["Ge", 0.8854, 0.6212, 0.4], ["Si", 0.0024, 0.2518, 0.3505], ["Ge", 0.2508, 0.0023, 0.3494], ["Si", 0.0027, 0.7487, 0.3525], ["Ge", 0.248, 0.4979, 0.3512], ["Si", 0.5043, 0.2526, 0.3481], ["Ge", 0.7434, 0.9912, 0.3503], ["Si", 0.4989, 0.7423, 0.3508], ["Ge", 0.7562, 0.5045, 0.3513], ["Si", 0.1223, 0.125, 0.3066], ["Ge", 0.3778, 0.375, 0.3066], ["Si", 0.1223, 0.625, 0.3066], ["Ge", 0.3778, 0.875, 0.3066], ["Si", 0.6223, 0.125, 0.3066], ["Ge", 0.8778, 0.375, 0.3066], ["Si", 0.6223, 0.625, 0.3066], ["Ge", 0.8778, 0.875, 0.3066], ["Si", 0.0027, 0.0, 0.2628], ["Ge", 0.2472, 0.25, 0.2628], ["Si", 0.0027, 0.5, 0.2628], ["Ge", 0.2472, 0.75, 0.2628], ["Si", 0.5027, 0.0, 0.2628], ["Ge", 0.7472, 0.25, 0.2628], ["Si", 0.5027, 0.5, 0.2628], ["Ge", 0.7472, 0.75, 0.2628], ["Si", 0.1223, 0.375, 0.219], ["Ge", 0.3778, 0.125, 0.219], ["Si", 0.1223, 0.875, 0.219], ["Ge", 0.3778, 0.625, 0.219], ["Si", 0.6223, 0.375, 0.219], ["Ge", 0.8778, 0.125, 0.219], ["Si", 0.6223, 0.875, 0.219], ["Ge", 0.8778, 0.625, 0.219], ["Si", 0.0027, 0.25, 0.1752], ["Ge", 0.2472, 0.0, 0.1752], ["Si", 0.0027, 0.75, 0.1752], ["Ge", 0.2472, 0.5, 0.1752], ["Si", 0.5027, 0.25, 0.1752], ["Ge", 0.7472, 0.0, 0.1752], ["Si", 0.5027, 0.75, 0.1752], ["Ge", 0.7472, 0.5, 0.1752], ["Si", 0.1223, 0.125, 0.1314], ["Ge", 0.3778, 0.375, 0.1314], ["Si", 0.1223, 0.625, 0.1314], ["Ge", 0.3778, 0.875, 0.1314], ["Si", 0.6223, 0.125, 0.1314], ["Ge", 0.8778, 0.375, 0.1314], ["Si", 0.6223, 0.625, 0.1314], ["Ge", 0.8778, 0.875, 0.1314], ["Si", 0.0059, 0.9975, 0.0886], ["Ge", 0.2487, 0.2471, 0.0884], ["Si", 0.0015, 0.5055, 0.0857], ["Ge", 0.2437, 0.7533, 0.0861], ["Si", 0.507, 0.9947, 0.0861], ["Ge", 0.7501, 0.2461, 0.0861], ["Si", 0.5045, 0.5, 0.0881], ["Ge", 0.7481, 0.7488, 0.0848], ["Si", 0.1215, 0.3731, 0.0451], ["Ge", 0.374, 0.1145, 0.0454], ["Si", 0.0949, 0.8569, 0.0436], ["Ge", 0.3886, 0.633, 0.0442], ["Si", 0.6174, 0.3688, 0.0443], ["Ge", 0.8898, 0.1246, 0.0433], ["Si", 0.6206, 0.8688, 0.0381], ["Ge", 0.8857, 0.635, 0.0376], ["Si", 0.0339, 0.2284, 0.9994], ["Ge", 0.2181, 0.9992, 0.006], ["Si", 0.9352, 0.7587, 0.9729], ["Ge", 0.2766, 0.4795, 0.0066], ["Si", 0.474, 0.2616, 0.004], ["Ge", 0.7719, 0.9866, 0.9996], ["Si", 0.5219, 0.7219, 0.9922], ["Ge", 0.7374, 0.5014, 0.0012], ["O", 0.5793, 0.2909, 0.6998], ["O", 0.8941, 0.6789, 0.647], ["O", 0.778, 0.4549, 0.949], ["O", 0.468, 0.7458, 0.9459], ["Si", 0.4373, 0.7622, 0.6356], ["La", 0.8947, 0.7828, 0.8678], ["La", 0.1965, 0.3202, 0.8338], ["La", 0.9719, 0.4662, 0.6386], ["O", 0.2748, 0.1501, 0.795], ["O", 0.0197, 0.1186, 0.5412], ["O", 0.515, 0.3946, 0.4806], ["Si", 0.5178, 0.33, 0.8406], ["Si", 0.3827, 0.8774, 0.5075], ["O", 0.4098, 0.273, 0.6256], ["O", 0.5805, 0.0833, 0.623], ["O", 0.1353, 0.6332, 0.4488], ["Si", 0.2769, 0.2486, 0.6473], ["La", 0.1983, 0.8134, 0.7981], ["O", 0.6201, 0.1062, 0.4468], ["O", 0.0704, 0.0127, 0.8129], ["O", 0.2387, 0.3472, 0.9077], ["O", 0.292, 0.788, 0.7276], ["O", 0.7622, 0.1732, 0.7506], ["O", 0.7938, 0.2563, 0.4783], ["O", 0.2835, 0.5501, 0.8707], ["Si", 0.3711, 0.5623, 0.8278], ["O", 0.9776, 0.2934, 0.9589], ["O", 0.4571, 0.4717, 0.9196], ["O", 0.9001, 0.5624, 0.7369], ["O", 0.974, 0.3956, 0.8775], ["La", 0.8609, 0.2175, 0.8969], ["O", 0.5486, 0.4178, 0.5633], ["O", 0.4252, 0.2437, 0.8655], ["O", 0.7011, 0.9426, 0.6841], ["O", 0.8421, 0.5567, 0.831], ["O", 0.7853, 0.1425, 0.6491], ["O", 0.0925, 0.8204, 0.6403], ["O", 0.1352, 0.1281, 0.4415], ["O", 0.1341, 0.1326, 0.8789], ["Si", 0.0724, 0.4922, 0.5392], ["O", 0.9783, 0.0585, 0.6874], ["O", 0.5176, 0.1949, 0.9604], ["La", 0.6295, 0.5752, 0.9062], ["O", 0.3973, 0.4114, 0.7289], ["O", 0.8547, 0.6902, 0.9363], ["O", 0.99, 0.213, 0.6192], ["O", 0.6605, 0.2041, 0.8928], ["Si", 0.9243, 0.1736, 0.6642], ["O", 0.2418, 0.5399, 0.9527], ["O", 0.2905, 0.6103, 0.7892], ["O", 0.482, 0.7527, 0.687], ["O", 0.6267, 0.5988, 0.455], ["O", 0.001, 0.5869, 0.5688], ["Si", 0.9449, 0.9988, 0.5248], ["O", 0.053, 0.4586, 0.8053], ["O", 0.1022, 0.8781, 0.8759], ["O", 0.1395, 0.1341, 0.9839], ["La", 0.8239, 0.9718, 0.7381], ["O", 0.0179, 0.4765, 0.4909], ["O", 0.3329, 0.6578, 0.6296], ["O", 0.9728, 0.8796, 0.5507], ["O", 0.4089, 0.42, 0.8173], ["O", 0.8876, 0.8966, 0.9746], ["Si", 0.9177, 0.6983, 0.7534], ["O", 0.8343, 0.257, 0.5597], ["O", 0.4876, 0.6399, 0.8402], ["O", 0.2771, 0.9261, 0.5386], ["Si", 0.7016, 0.0164, 0.6398], ["La", 0.634, 0.3064, 0.627], ["La", 0.9995, 0.5065, 0.9412], ["O", 0.3712, 0.8891, 0.6263], ["La", 0.2082, 0.9798, 0.6761], ["O", 0.5088, 0.808, 0.7694], ["O", 0.9822, 0.9715, 0.4762], ["O", 0.1667, 0.9931, 0.7458], ["La", 0.3587, 0.4687, 0.5934], ["O", 0.7615, 0.7833, 0.4885], ["O", 0.21, 0.3794, 0.6424], ["Si", 0.9786, 0.2324, 0.5692], ["Si", 0.6028, 0.1156, 0.9268], ["O", 0.6836, 0.0253, 0.8061], ["O", 0.3226, 0.7597, 0.4844], ["O", 0.2784, 0.1926, 0.6946], ["O", 0.9835, 0.7851, 0.7157], ["O", 0.0986, 0.6066, 0.6764], ["O", 0.4219, 0.979, 0.7154], ["O", 0.9181, 0.0174, 0.8769], ["O", 0.7573, 0.9345, 0.6033], ["Si", 0.3164, 0.4683, 0.9141], ["La", 0.535, 0.8874, 0.8438], ["O", 0.0707, 0.7296, 0.958], ["O", 0.6171, 0.2114, 0.5313], ["Si", 0.0589, 0.0142, 0.8649], ["La", 0.693, 0.6394, 0.6705], ["La", 0.903, 0.3495, 0.7613], ["O", 0.0511, 0.3564, 0.5604], ["O", 0.6914, 0.753, 0.8573], ["La", 0.3186, 0.1442, 0.9189], ["O", 0.7823, 0.758, 0.7562], ["La", 0.1397, 0.7704, 0.5701], ["La", 0.2894, 0.5806, 0.7059], ["O", 0.6216, 0.5145, 0.7319], ["O", 0.3898, 0.2572, 0.536], ["Si", 0.7591, 0.1893, 0.522], ["O", 0.2109, 0.5351, 0.5434], ["O", 0.5049, 0.8642, 0.5343], ["O", 0.4192, 0.9728, 0.4692], ["O", 0.7664, 0.4668, 0.6388], ["Si", 0.71, 0.1678, 0.7993], ["O", 0.9932, 0.7399, 0.7949], ["O", 0.0334, 0.615, 0.8749], ["O", 0.0658, 0.2205, 0.7737], ["O", 0.5122, 0.4906, 0.6607], ["Si", 0.5282, 0.4257, 0.7071], ["La", 0.4358, 0.1752, 0.741], ["Si", 0.4337, 0.8384, 0.7276], ["O", 0.3644, 0.3504, 0.9884], ["La", 0.6956, 0.8034, 0.5557], ["Si", 0.5144, 0.3223, 0.5264], ["O", 0.72, 0.0639, 0.9529], ["La", 0.2567, 0.7763, 0.9185], ["O", 0.5782, 0.2443, 0.8016], ["O", 0.2744, 0.9558, 0.9554], ["O", 0.5113, 0.0198, 0.9065], ["Si", 0.9755, 0.5111, 0.8446], ["Si", 0.0156, 0.7273, 0.6691], ["O", 0.6247, 0.6164, 0.9841], ["O", 0.5639, 0.7247, 0.613], ["La", 0.6597, 0.6121, 0.7967], ["O", 0.8151, 0.2408, 0.8238], ["O", 0.2322, 0.1293, 0.6201], ["O", 0.3328, 0.8459, 0.8524], ["O", 0.8022, 0.0478, 0.5229], ["O", 0.9299, 0.3009, 0.6891], ["La", 0.4038, 0.0739, 0.5805], ["O", 0.6199, 0.4282, 0.8513], ["Si", 0.1444, 0.0997, 0.7787]]}, "structure_after_r2scan": {"lattice_angstrom": [[11.106, 0.0, 0.0], [0.0, 11.106, 0.0], [0.0, 0.0, 31.696]], "sites_fractional": [["Si", 0.0334, 0.0234, 0.4356], ["Ge", 0.2374, 0.2367, 0.4328], ["Si", 0.0321, 0.5317, 0.4434], ["Ge", 0.2533, 0.73, 0.4355], ["Si", 0.507, 0.0162, 0.431], ["Ge", 0.7281, 0.2121, 0.429], ["Si", 0.5349, 0.4902, 0.4399], ["Ge", 0.7187, 0.7252, 0.442], ["Si", 0.1147, 0.3822, 0.3965], ["Ge", 0.3814, 0.1319, 0.3881], ["Si", 0.1317, 0.8732, 0.396], ["Ge", 0.3893, 0.6044, 0.3966], ["Si", 0.6304, 0.3696, 0.3908], ["Ge", 0.8854, 0.1122, 0.391], ["Si", 0.6135, 0.8634, 0.3952], ["Ge", 0.8799, 0.6272, 0.4003], ["Si", 0.0011, 0.2512, 0.3504], ["Ge", 0.2458, 0.9993, 0.3496], ["Si", 0.0022, 0.7506, 0.3526], ["Ge", 0.247, 0.4969, 0.3512], ["Si", 0.5054, 0.2557, 0.3472], ["Ge", 0.7425, 0.9903, 0.3507], ["Si", 0.4975, 0.742, 0.3506], ["Ge", 0.7553, 0.5039, 0.3512], ["Si", 0.1223, 0.125, 0.3066], ["Ge", 0.3778, 0.375, 0.3066], ["Si", 0.1223, 0.625, 0.3066], ["Ge", 0.3778, 0.875, 0.3066], ["Si", 0.6223, 0.125, 0.3066], ["Ge", 0.8778, 0.375, 0.3066], ["Si", 0.6223, 0.625, 0.3066], ["Ge", 0.8778, 0.875, 0.3066], ["Si", 0.0027, 0.0, 0.2628], ["Ge", 0.2472, 0.25, 0.2628], ["Si", 0.0027, 0.5, 0.2628], ["Ge", 0.2472, 0.75, 0.2628], ["Si", 0.5027, 0.0, 0.2628], ["Ge", 0.7472, 0.25, 0.2628], ["Si", 0.5027, 0.5, 0.2628], ["Ge", 0.7472, 0.75, 0.2628], ["Si", 0.1223, 0.375, 0.219], ["Ge", 0.3778, 0.125, 0.219], ["Si", 0.1223, 0.875, 0.219], ["Ge", 0.3778, 0.625, 0.219], ["Si", 0.6223, 0.375, 0.219], ["Ge", 0.8778, 0.125, 0.219], ["Si", 0.6223, 0.875, 0.219], ["Ge", 0.8778, 0.625, 0.219], ["Si", 0.0027, 0.25, 0.1752], ["Ge", 0.2472, 0.0, 0.1752], ["Si", 0.0027, 0.75, 0.1752], ["Ge", 0.2472, 0.5, 0.1752], ["Si", 0.5027, 0.25, 0.1752], ["Ge", 0.7472, 0.0, 0.1752], ["Si", 0.5027, 0.75, 0.1752], ["Ge", 0.7472, 0.5, 0.1752], ["Si", 0.1223, 0.125, 0.1314], ["Ge", 0.3778, 0.375, 0.1314], ["Si", 0.1223, 0.625, 0.1314], ["Ge", 0.3778, 0.875, 0.1314], ["Si", 0.6223, 0.125, 0.1314], ["Ge", 0.8778, 0.375, 0.1314], ["Si", 0.6223, 0.625, 0.1314], ["Ge", 0.8778, 0.875, 0.1314], ["Si", 0.0024, 1.0, 0.0887], ["Ge", 0.2447, 0.2507, 0.0894], ["Si", 0.9983, 0.5086, 0.0861], ["Ge", 0.243, 0.7539, 0.0872], ["Si", 0.5034, 0.9975, 0.0873], ["Ge", 0.7469, 0.2492, 0.087], ["Si", 0.5027, 0.5007, 0.0887], ["Ge", 0.7449, 0.7509, 0.0859], ["Si", 0.1174, 0.3764, 0.0458], ["Ge", 0.3689, 0.1173, 0.0475], ["Si", 0.0963, 0.859, 0.0449], ["Ge", 0.3842, 0.6319, 0.0455], ["Si", 0.6152, 0.371, 0.0444], ["Ge", 0.8827, 0.1278, 0.044], ["Si", 0.6154, 0.8706, 0.04], ["Ge", 0.8822, 0.6398, 0.039], ["Si", 0.0258, 0.2332, 0.001], ["Ge", 0.2136, 0.0051, 0.0075], ["Si", 0.9287, 0.7614, 0.9748], ["Ge", 0.2733, 0.4807, 0.0072], ["Si", 0.4685, 0.2629, 0.0066], ["Ge", 0.7646, 0.988, 0.0017], ["Si", 0.5161, 0.7241, 0.9951], ["Ge", 0.7332, 0.5075, 0.0027], ["O", 0.5584, 0.3108, 0.6978], ["O", 0.8669, 0.6827, 0.6481], ["O", 0.7745, 0.4637, 0.9507], ["O", 0.4563, 0.7518, 0.9504], ["Si", 0.4018, 0.7759, 0.6316], ["La", 0.88, 0.7904, 0.8666], ["La", 0.1768, 0.3308, 0.8355], ["La", 0.9497, 0.4771, 0.6356], ["O", 0.2578, 0.168, 0.7926], ["O", 0.993, 0.1328, 0.541], ["O", 0.4963, 0.3965, 0.4773], ["Si", 0.4949, 0.3437, 0.8386], ["Si", 0.3618, 0.8939, 0.5051], ["O", 0.3821, 0.2825, 0.6243], ["O", 0.5581, 0.0885, 0.6196], ["O", 0.1323, 0.6345, 0.4519], ["Si", 0.2461, 0.2635, 0.6444], ["La", 0.1938, 0.8271, 0.7979], ["O", 0.6152, 0.1043, 0.4476], ["O", 0.077, 0.0163, 0.8177], ["O", 0.2267, 0.3632, 0.9081], ["O", 0.261, 0.8046, 0.7238], ["O", 0.7401, 0.1914, 0.7509], ["O", 0.7818, 0.2569, 0.4798], ["O", 0.2795, 0.5696, 0.8721], ["Si", 0.3551, 0.5765, 0.8259], ["O", 0.9681, 0.2966, 0.9604], ["O", 0.4492, 0.4809, 0.9213], ["O", 0.8513, 0.5833, 0.7486], ["O", 0.9672, 0.4007, 0.8781], ["La", 0.8505, 0.2252, 0.8963], ["O", 0.522, 0.4165, 0.5603], ["O", 0.4107, 0.2572, 0.8664], ["O", 0.6607, 0.965, 0.6883], ["O", 0.8258, 0.5679, 0.8394], ["O", 0.757, 0.1545, 0.6503], ["O", 0.0623, 0.8266, 0.6448], ["O", 0.1327, 0.1242, 0.4489], ["O", 0.1221, 0.1412, 0.8836], ["Si", 0.0594, 0.4975, 0.5376], ["O", 0.9511, 0.0752, 0.6885], ["O", 0.5098, 0.1878, 0.9647], ["La", 0.6257, 0.5806, 0.9068], ["O", 0.3743, 0.4292, 0.7262], ["O", 0.8488, 0.7002, 0.9373], ["O", 0.962, 0.2257, 0.6197], ["O", 0.6523, 0.2157, 0.8991], ["Si", 0.8957, 0.1886, 0.6647], ["O", 0.2373, 0.5481, 0.9548], ["O", 0.2686, 0.622, 0.7886], ["O", 0.4509, 0.7749, 0.6825], ["O", 0.6212, 0.5976, 0.4561], ["O", 0.0094, 0.6017, 0.5692], ["Si", 0.9247, 0.009, 0.5255], ["O", 0.033, 0.4687, 0.8058], ["O", 0.0867, 0.8861, 0.8832], ["O", 0.1327, 0.1393, 0.9872], ["La", 0.7932, 0.9882, 0.7397], ["O", 0.995, 0.4876, 0.4907], ["O", 0.2998, 0.6684, 0.6272], ["O", 0.9531, 0.8955, 0.554], ["O", 0.3852, 0.4314, 0.8167], ["O", 0.8867, 0.9005, 0.9802], ["Si", 0.8957, 0.7175, 0.7606], ["O", 0.8022, 0.26, 0.5617], ["O", 0.4754, 0.653, 0.8332], ["O", 0.2479, 0.9403, 0.5325], ["Si", 0.6745, 0.0269, 0.6421], ["La", 0.6094, 0.3145, 0.624], ["La", 0.9964, 0.5113, 0.9416], ["O", 0.3261, 0.8969, 0.6203], ["La", 0.1697, 0.9994, 0.6754], ["O", 0.465, 0.8483, 0.7667], ["O", 0.9631, 0.98, 0.4773], ["O", 0.1386, 0.0075, 0.7457], ["La", 0.3375, 0.4802, 0.5909], ["O", 0.7466, 0.7847, 0.4912], ["O", 0.1819, 0.3951, 0.6381], ["Si", 0.9482, 0.2434, 0.5697], ["Si", 0.595, 0.1162, 0.9289], ["O", 0.6644, 0.0435, 0.8074], ["O", 0.3235, 0.7631, 0.4854], ["O", 0.2428, 0.2152, 0.6928], ["O", 0.9403, 0.7955, 0.7178], ["O", 0.0626, 0.6126, 0.6832], ["O", 0.3817, 0.0011, 0.7069], ["O", 0.9063, 0.0275, 0.8757], ["O", 0.7396, 0.9334, 0.6113], ["Si", 0.309, 0.482, 0.9142], ["La", 0.5231, 0.8932, 0.842], ["O", 0.0659, 0.7292, 0.9628], ["O", 0.5924, 0.2126, 0.5289], ["Si", 0.0503, 0.0209, 0.8687], ["La", 0.6602, 0.6485, 0.6623], ["La", 0.8859, 0.3591, 0.7617], ["O", 0.0141, 0.3701, 0.5608], ["O", 0.6731, 0.7582, 0.8637], ["La", 0.3114, 0.1562, 0.9202], ["O", 0.7745, 0.7911, 0.7761], ["La", 0.1227, 0.793, 0.574], ["La", 0.2624, 0.5971, 0.7054], ["O", 0.5928, 0.5406, 0.7276], ["O", 0.3653, 0.256, 0.5298], ["Si", 0.7349, 0.1922, 0.5221], ["O", 0.2022, 0.5115, 0.537], ["O", 0.4777, 0.9035, 0.5356], ["O", 0.4024, 0.9784, 0.4645], ["O", 0.7415, 0.4745, 0.6348], ["Si", 0.686, 0.1857, 0.7991], ["O", 0.9954, 0.7426, 0.7967], ["O", 0.0255, 0.621, 0.8769], ["O", 0.038, 0.2237, 0.7801], ["O", 0.4866, 0.5047, 0.6565], ["Si", 0.5041, 0.4449, 0.7037], ["La", 0.4086, 0.1946, 0.7359], ["Si", 0.3993, 0.8634, 0.7221], ["O", 0.3588, 0.3496, 0.9896], ["La", 0.6677, 0.8401, 0.5542], ["Si", 0.49, 0.3233, 0.5225], ["O", 0.7098, 0.0549, 0.9538], ["La", 0.2472, 0.7846, 0.9199], ["O", 0.5522, 0.2575, 0.7997], ["O", 0.2688, 0.9657, 0.9571], ["O", 0.5016, 0.0279, 0.9058], ["Si", 0.9623, 0.5203, 0.8467], ["Si", 0.9831, 0.7338, 0.6726], ["O", 0.6214, 0.6228, 0.9865], ["O", 0.5267, 0.7402, 0.6075], ["La", 0.6542, 0.6107, 0.7962], ["O", 0.7878, 0.262, 0.8241], ["O", 0.2006, 0.1437, 0.618], ["O", 0.321, 0.8557, 0.8549], ["O", 0.7784, 0.0497, 0.525], ["O", 0.9046, 0.3168, 0.689], ["La", 0.3743, 0.0851, 0.5784], ["O", 0.5991, 0.4397, 0.8494], ["Si", 0.127, 0.1094, 0.7807]]}, "definitions": "The barrier for holes is the channel's valence edge less the insulator's, and that for electrons is the insulator's conduction edge less the channel's. By our own rule, the glass's valence edge passes over one filled level for every 20 anions, which in oxides usually puts it 0.2 to 0.7 eV under the highest, and with nitrogen can put it further. Its conduction edge passes over up to as many empty levels that are spread over fewer than ten atoms.", "run_times": ["r²SCAN and HSE06 on the channel's crystal in our DFT code (8 atoms): 40 s on 16 vCPUs (AMD EPYC).", "melt, quench and vibrations of the glass with PET-MAD, 6 runs (99 atoms): 2,179 to 2,580 s each on 4 vCPUs (AMD EPYC).", "r²SCAN relaxation of the glass in our DFT code, 6 runs (99 atoms): 121 to 336 s each on 16 vCPUs (AMD EPYC, Intel Xeon).", "levels of the glass in our DFT code, once with HSE06 and twice with dielectric-dependent PBE0, 6 runs (99 atoms): 197 to 767 s each on 16 vCPUs (AMD EPYC, Intel Xeon).", "melt and quench of the insulator on the channel with PET-MAD, 10 runs (225 atoms): 513 to 2,473 s each on 16 vCPUs (AMD EPYC, Intel Xeon).", "r²SCAN relaxation of the stack in our DFT code, 10 runs (225 atoms): 178 to 400 s each on 16 vCPUs (AMD EPYC, Intel Xeon)."]}